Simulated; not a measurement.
{"material": "amorphous Sn₆₂Ge₁₆In₁₁Zn₁₁ oxide", "nominal_atomic_percent": {"Ge": 5.64, "In": 3.88, "O": 64.73, "Sn": 21.87, "Zn": 3.88}, "how_its_cells_were_made": "The learned potential PET-MAD-S 1.6 cooled 6 melts of about 101 atoms (starting temperature 3000 to 3400 K) at 66 to 75 K/ps, with its pressure corrected to DFT's, to 45% of their starting temperature, and then to 300 K in a few ps. VASP, in r²SCAN+rVV10 without spin, then relaxed each glass's atoms and volume at 0 K. Springs kept the hot anions from pairing. So fast a quench leaves more disorder than a real glass has, and the composition may really crystallise or unmix.", "cell": "Number 5 of 6. One cell's values scatter about the glass's.", "atoms_in_the_cell": {"Ge": 5, "In": 4, "O": 64, "Sn": 22, "Zn": 4}, "structure": {"method": "A learned potential's quench, last relaxed in r²SCAN+rVV10 by our DFT code.", "cubic_cell_side_angstrom": 10.78, "positions_angstrom": {"Ge": [[1.77, 4.24, 4.34], [1.26, 4.47, 0.25], [2.0, 1.3, 9.21], [8.76, 5.04, 0.29], [5.75, 8.82, 2.75]], "In": [[2.48, 9.91, 6.9], [6.24, 0.41, 0.22], [7.77, 1.04, 3.63], [8.42, 2.56, 8.33]], "O": [[2.76, 0.64, 10.69], [4.06, 3.64, 7.85], [2.0, 3.64, 6.06], [2.09, 0.34, 2.66], [1.31, 2.84, 8.84], [1.48, 8.18, 3.6], [4.54, 9.36, 4.05], [0.96, 10.72, 8.83], [4.62, 7.36, 2.55], [1.31, 2.78, 0.88], [4.84, 4.71, 2.08], [0.01, 6.17, 6.65], [2.39, 7.83, 9.41], [7.36, 4.8, 1.34], [10.06, 4.04, 0.92], [4.44, 7.29, 10.76], [4.98, 10.07, 9.59], [7.09, 9.43, 7.38], [0.48, 5.36, 9.57], [10.54, 0.25, 0.95], [6.65, 2.72, 3.76], [2.45, 5.72, 7.72], [7.14, 10.09, 2.64], [9.54, 7.51, 4.77], [4.89, 9.82, 1.38], [1.74, 8.82, 0.86], [2.79, 0.76, 5.4], [6.52, 1.5, 9.01], [3.25, 0.92, 7.98], [6.82, 3.87, 7.58], [6.81, 8.12, 4.29], [0.08, 1.64, 5.59], [9.14, 0.5, 7.91], [4.91, 2.27, 0.34], [4.65, 3.85, 5.33], [6.93, 7.75, 1.71], [8.0, 10.09, 10.47], [2.52, 8.0, 5.96], [2.93, 4.47, 10.41], [7.15, 6.96, 10.1], [4.54, 9.46, 6.86], [0.38, 9.47, 6.48], [8.36, 4.54, 9.44], [1.35, 5.99, 1.16], [9.54, 6.58, 0.47], [8.14, 10.3, 5.09], [7.42, 6.72, 6.98], [4.85, 6.81, 5.34], [9.89, 3.67, 7.15], [2.66, 5.72, 4.61], [10.35, 10.21, 3.91], [10.1, 8.62, 9.87], [5.48, 4.97, 9.99], [4.56, 1.67, 2.71], [7.52, 1.81, 1.38], [9.57, 2.12, 3.23], [8.11, 4.56, 5.05], [9.6, 8.65, 1.94], [2.25, 2.9, 3.39], [4.97, 6.43, 7.9], [9.47, 1.86, 10.04], [8.2, 1.99, 5.83], [0.08, 4.57, 4.23], [5.49, 1.48, 6.31]], "Sn": [[0.81, 4.54, 7.71], [5.97, 3.13, 1.94], [0.72, 7.31, 10.56], [6.58, 3.28, 5.67], [3.0, 1.89, 1.51], [3.39, 7.62, 4.1], [6.83, 5.68, 8.58], [8.61, 8.88, 3.68], [3.62, 6.03, 9.41], [5.74, 6.17, 1.06], [9.72, 2.09, 1.23], [8.37, 8.23, 0.29], [5.74, 0.02, 7.82], [3.93, 5.38, 6.42], [3.58, 9.15, 10.72], [6.1, 8.13, 6.25], [9.65, 3.25, 5.1], [0.6, 7.7, 5.47], [0.64, 9.68, 2.3], [9.88, 10.66, 9.7], [9.75, 0.07, 6.09], [3.61, 2.3, 6.46]], "Zn": [[8.9, 6.06, 5.94], [1.24, 1.28, 4.15], [5.14, 3.08, 9.35], [3.93, 0.33, 3.88]]}}, "density": {"method": "The volume that VASP's r²SCAN+rVV10 gave after the learned potential's quench.", "known_error": "It was 4% from the measured density (root mean square) in 45 oxide glasses and dense films.", "g_per_cm3": 6.26}, "thermal_conductivity": {"method": "Calculated by the harmonic theory of Allen and Feldman, in r²SCAN+rVV10 without spin, by our plane-wave PAW DFT code. That relaxed the cell's atoms again at its volume, to 0.003 eV/Å, and found its force constants by perturbation theory, at 500 eV and Γ. They were interpolated to 4×4×4 wavevectors, with the long-ranged forces of the Born charges. A mode's diffusivity sums its couplings to the others by the heat flux, and we gave that sum's delta function a Gaussian's standard deviation of 1.1 meV, which is four spacings of the lower half of the modes. The modes have Bose–Einstein statistics, and the structure is frozen at every temperature. Anharmonicity, the long free paths of sound waves, any electrons' heat and a film's interfaces are left out.", "known_error": "It usually reads low, and it failed its check on films. For about 55 bulk oxide glasses at room temperature, it gave a median 0.8 of the measured value, and 0.65 to 1.1 for eight in ten. About a quarter of those were measured as diffusivities, which we multiplied by our own heat capacities. For 19 oxide and nitride films the median was 0.8 too, but that range was 0.5 to 1.6, and it predicted the changes between one laboratory's films no better than assuming none. In–Zn and In–Ga–Zn oxides read 0.45 to 0.75, and no oxide of Hf or Zr could be checked. Other temperatures are nearly unchecked, and the cold values can be much lower still, as Si₃N₄'s was at 100 K.", "at_300_k_w_per_m_k": 0.771, "along_x_y_and_z_at_300_k_w_per_m_k": [0.771, 0.788, 0.755], "by_temperature_w_per_m_k": {"100 K": 0.417, "150 K": 0.558, "200 K": 0.655, "250 K": 0.723, "300 K": 0.771, "400 K": 0.83, "500 K": 0.862, "600 K": 0.882}}, "dielectric_response": {"method": "Perturbation theory in r²SCAN+rVV10 by our DFT code, on a shifted 2×2×2 mesh, with the ions' part from the harmonic modes at Γ. One soft mode can dominate that part in a cell.", "known_error": "These weren't themselves checked against measurements. In 356 oxide cells both constants were a median 2% above those of a method in VASP, whose static constant erred by about 25% against measured oxides. That one was 1.6 to 1.8 times too high for five of nine films with much La or Zr, and only 0.4 to 0.6 of the four highest measured constants, those of Nb₂O₅, SrTa₂O₆, LaLuO₃ and a bismuth borate.", "electronic_dielectric_constant": 4.12, "static_dielectric_constant": 13.8, "mean_born_charges_e": {"Ge": 3.59, "In": 3.41, "O": -2.04, "Sn": 4.09, "Zn": 2.16}}, "run_times": ["r²SCAN+rVV10 relaxation, perturbation theory with a field and Allen–Feldman sums in our DFT code (99 atoms): 695 s on 16 vCPUs (AMD EPYC)."]}